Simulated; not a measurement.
{"formula": "Cs4BaPu3O12", "space_group": "R-3", "property": "orbital make-up of the electronic states", "method": {"name": "r²SCAN+U (U = 1 eV on Pu), with Löwdin's projections of the states", "program": "dft", "known_error": "We haven't tested it with a U on an f shell, and without a U another choice of orbitals often changes a share by 10 to 60% of itself, and typically moves a centre by 0.1 eV, or by 0.3 for an early metal's d and 0.7 for a metal's p."}, "notes": ["The DFT code projects the states on free atoms' orbitals, made orthogonal by Löwdin's method, and our own script averages over energy, so counts and shares are approximate.", "A shell's centre is the mean energy of the middle 80% of its filled states, over all its element's atoms, and its marks are the means around their 10% and 90% points. Its count includes its share of the bonds, so a formally empty shell has one too.", "What a shell has below the lowest energy that is counted, as in the 2s bands of N, O and F, is left out, so its count can be short.", "Energies are from the valence-band top, and states are counted down to −12 eV, or −17 for Cs 5p and Ba 5p. A shell may have gaps between its marks, so its centre is a mean and needn't be a level. Weight in a distant band can pull a mark far out, and the centre too.", "The U lowers the filled states of the shell that it acts on and raises the empty ones, so these figures depend on its size.", "In reality the 5f states of Pu are much changed by spin–orbit coupling and by correlation, which are left out, so their figures are only a rough guide.", "The shares of the highest filled and the lowest empty state are means over any states that are degenerate with them. Those within 0.3 eV can differ, since a flatter band nearby can outweigh that state.", "The rest of the states lies in shells that aren't named, such as most elements' outer s, or in no orbital, as between the atoms. Most metals' empty p shells aren't projected on, so their neighbours' counts and shares take in part of that weight.", "The empty d shell of Ba is projected on for the shares, and not for the counts.", "The empty d shell of Cs isn't projected on, so the other atoms' shares take in part of that weight.", "The d shells of Ba and Pu are wide enough to take in part of the neighbours' states, so their weight in the filled states can be too high.", "These states are calculated without spin–orbit coupling, which would split Ba 5p and Cs 5p.", "The remaining notes are on the crystal's structure and ground state.", "The crystal's structure is within 0.1 Å of space group Im-3.", "With spin–orbit coupling a gap in r²SCAN+U is usually too narrow, so it needn't be nearer the real one than the gap without.", "r²SCAN+U can choose the wrong magnetic order, or give one to a crystal that really has none."], "caution": "The crystal's structure or ground state is in some doubt; see the notes after the results.", "structure": {"cell": {"a": 12.754, "c": 7.793}, "sites": [["Cs", "3a", 0, 0, 0], ["Cs", "9e", 0.5, 0, 0], ["Ba", "3b", 0, 0, 0.5], ["Pu", "9d", 0.5, 0, 0.5], ["O", "18f", 0.0159, 0.2581, 0.9845], ["O", "18f", 0.0941, 0.1919, 0.6948]], "relaxed_in": "r²SCAN+U (U = 1 eV on Pu)", "starting_structure": "a calculated one from the Alexandria database"}, "values": {"filled_shells": {"Cs 5p": {"electrons_per_atom": 5.9, "centre_eV": -7.02, "lower_mark_eV": -7.3, "upper_mark_eV": -5.4}, "Ba 5p": {"electrons_per_atom": 5.9, "centre_eV": -11.41, "lower_mark_eV": -12.5, "upper_mark_eV": -10.1}, "Pu 6d": {"electrons_per_atom": 1.6, "centre_eV": -3.51, "lower_mark_eV": -6.7, "upper_mark_eV": -2.0}, "Pu 5f": {"electrons_per_atom": 4.8, "centre_eV": -2.03, "lower_mark_eV": -3.2, "upper_mark_eV": -0.6}, "O 2p": {"electrons_per_atom": 4.6, "centre_eV": -2.44, "lower_mark_eV": -3.9, "upper_mark_eV": -0.8}}, "shares_within_0.3_eV_of_the_valence_band_top_percent": {"O 2p": 52, "Pu 5f": 42, "Pu 6d": 1, "Ba 5d": 1, "the rest": 5}, "shares_within_0.3_eV_of_the_conduction_band_bottom_percent": {"Pu 5f": 80, "O 2p": 16, "Pu 6d": 1, "the rest": 3}, "shares_of_the_highest_filled_state_percent": {"O 2p": 53, "Pu 5f": 41, "the rest": 5}, "shares_of_the_lowest_empty_state_percent": {"Pu 5f": 84, "O 2p": 13, "the rest": 3}}, "ground_state": {"method": "r²SCAN+U", "program": "dft", "energy_above_hull_meV_per_atom": 45, "magnetic_order": "antiferromagnetic"}, "notes_on_the_results": {"notes": ["The highest energy at which Cs 5p holds most of the states is −6.63 eV, and the next band begins 2.05 eV above that. The highest energy at which Ba 5p holds most of the states is −11.08 eV, and the next band begins 3.50 eV above that.", "The remaining notes are on the crystal's structure and ground state.", "The crystal's relaxation began in space group Im-3m with 20 atoms in the primitive cell, and didn't keep that symmetry.", "The ground state's moments on plutonium are the spins alone, without the orbital moments that spin–orbit coupling brings. The real moments on plutonium, and their order, may be quite different, or they may vanish.", "The electrons with a U may settle in several states, and this is the lowest that a search found in this cell. An order of f orbitals can distort a crystal far more here than it really does.", "The ground state's band edges weren't searched for again with spin–orbit coupling, so its gap with that may be too wide."]}, "run_times": {"this_property": ["r²SCAN+U single point with density of states, 2 runs (40 atoms, 48 k-points, 320-point k-mesh for the density of states, spin-polarised): 38 to 53 min each on 16 vCPUs (Intel Xeon).", "Of these, the runs added for the analysis of the shells (methods run: r²SCAN+U) used 14 vCPU-hours.", "Of these, the runs added for the analysis of the band edges (methods run: r²SCAN+U) used 10 vCPU-hours.", "A calculation may also rest on runs that weren't added for it."]}}